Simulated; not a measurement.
{"formula": "Ta2O5", "space_group": "C2/m", "property": "electronic permittivity and Born charges", "method": {"name": "HSE06 perturbation theory, with the ions held, on the structure from r²SCAN", "program": "dft", "known_error": "In our tests of HSE06 on 19 crystals without moments, the electronic permittivity was typically 2% from the measured one, and at worst 35% too low."}, "notes": ["The indices and the reflectance, at normal incidence, hold well below the gap and above the vibrations, and the polarisability is by Clausius and Mossotti's relation. A single permittivity is a mean over directions, and the single index and the reflectance follow from the mean electronic permittivity. The principal indices are listed lowest first, and the birefringence is their spread.", "Tensors have x along a and y in the plane of a and b, and a Born tensor is that of the atom at its site's listed position, with a row for each direction of the field. An element's sites are numbered in the structure's order.", "The structure's stability wasn't tested in HSE06.", "The values leave out spin–orbit coupling.", "The remaining notes are on the crystal's structure and ground state.", "The gap in r²SCAN is typically 20 to 30% too narrow, by our tests."], "caution": "The crystal's structure or ground state is in some doubt; see the notes after the results.", "values": {"electronic_permittivity": 4.35, "refractive_index": 2.08, "principal_refractive_indices": [1.988, 2.013, 2.244], "birefringence": 0.257, "reflectance_below_the_gap": 0.124, "electronic_polarisability_Å3_per_formula_unit": 12.2, "electronic_permittivity_tensor": [[4.06, 0, 0.07], [0, 3.95, 0], [0.07, 0, 5.03]], "born_charges_e": [{"site": "Ta", "mean": 7.4, "tensor": [[6.83, 0, 0.17], [0, 6.54, 0], [0.19, 0, 8.84]]}, {"site": "O1", "mean": -2.82, "tensor": [[-6.34, 0, -0.39], [0, -0.82, 0], [-0.4, 0, -1.31]]}, {"site": "O2", "mean": -3.09, "tensor": [[-1.22, 0, -0.1], [0, -1.23, 0], [-0.03, 0, -6.83]]}, {"site": "O3", "mean": -2.9, "tensor": [[-2.43, 0, 0.12], [0, -4.9, 0], [0.04, 0, -1.35]]}]}, "measured": ["Measured on Ta2O5 (phase not stated): electronic permittivity 4.84 (refractive index squared).", "Measured on Ta2O5 (phase not stated): refractive index 2.24 (single crystal, at 514.5 nm).", "Measured on Ta2O5 (phase not stated): refractive index 2.28 (at 400 nm)."], "structure": {"cell": {"a": 12.996, "b": 3.836, "c": 3.879, "beta": 90.36}, "sites": [["Ta", "4i", 0.1459, 0, 0.0296], ["O", "2a", 0, 0, 0], ["O", "4i", 0.1491, 0, 0.5081], ["O", "4i", 0.3148, 0, 0.9983]], "relaxed_in": "r²SCAN", "starting_structure": "a calculated one from the Open Quantum Materials Database"}, "ground_state": {"method": "r²SCAN", "program": "dft", "energy_above_hull_meV_per_atom": 14, "magnetic_order": "none"}, "notes_on_the_results": {"notes": ["The remaining notes are on the crystal's structure and ground state.", "The crystal lies 14 meV per atom above another structure of this formula, one built by analogy with a form of Nb₂O₅, in space group C2/c."]}, "run_times": {"this_property": ["HSE06 single point (7 atoms, 32 k-points): 6 s on 16 vCPUs (AMD EPYC).", "HSE06 DFPT permittivity and Born charges with their ground state (7 atoms, 32 k-points): 4.4 min on 16 vCPUs (AMD EPYC).", "HSE06 DFPT permittivity and Born charges with their ground state (7 atoms, 100 k-points, 120-point k-mesh for the field's response in a reduced basis, 1,080-point k-mesh for the sum of the electric susceptibility, 3×3×3 k-mesh for the exact exchange in that response): 13 min on 32 vCPUs (AMD EPYC).", "Together these used 8.3 vCPU-hours."]}}